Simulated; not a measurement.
{"formula": "Sc3Ru3Ga2B", "space_group": "P-62m", "property": "optical response and colour of a metal", "method": {"name": "r²SCAN", "program": "dft", "known_error": "In our tests on 21 metals, its reflectance near 633 nm missed the measured one by 4 percentage points in the median, but by 19 to 28 in copper, TiN and AuAl₂, and in an earlier test by 38 in VN."}, "notes": ["The spectrum is that of independent particles, without local fields or spin–orbit coupling. The free electrons' damping isn't calculated, but taken as 0.1 eV. The transitions between bands are smeared by 0.1 eV, and their lifetimes, which would smooth peaks and dips, are left out.", "A reflectance is a flat surface's at normal incidence, and the colour is that of its mirror reflection in daylight. They and ε are means over polarisations. The film is free-standing and has that mean ε, and the sunlight is AM1.5G. The sphere is far smaller than the wavelength, and a value for a range is a mean over photon energy. The dip is the lowest clear local minimum from 390 to 750 nm, and its place is only rough.", "The lowest plasmon is taken as the first energy at which ε₁ rises through zero with an ε₂ under 2, or under 5 if that zero is sharp. The strongest peak of energy loss can lie far higher. Over 8 eV ε₁ often grazes zero, so the plasmon can be many eV wide, and another zero could have counted. Its energy hasn't been tested against measurement."], "values": {"unscreened_plasma_energy_of_free_electrons_eV": 2.83, "polarisation_of_plasmon_and_onset": "none, as they are those of the mean ε", "lowest_plasmon_eV": 14.56, "interband_onset_eV": null, "reflectance_percent": {"450 nm": 46, "550 nm": 47, "633 nm": 53, "650 nm": 54}, "permittivity_at_633_nm": {"ε1": 2.9, "ε2": 22}, "dip_in_reflectance": {"wavelength_nm": 480, "reflectance_percent": 45}, "interband_ε2": {"0.5 eV": 38, "0.75 eV": 16, "1 eV": 19, "1.25 eV": 20, "1.5 eV": 29, "2 eV": 21, "3 eV": 18, "5 eV": 10}, "colour_CIELAB": {"L*": 75, "a*": 4, "b*": 2, "C*": 5}, "sunlight_absorbed_by_an_opaque_piece_percent": 49, "daylight_through_a_10_nm_film_percent": 25, "width_of_hyperbolic_range_eV": 0.0, "absorption_of_a_small_sphere_in_water_um2_per_um3": {"400 to 700 nm": 11, "700 to 1350 nm": 3.6}, "mean_interband_ε2_from_800_to_2500_nm": 22}, "structure": {"cell": {"a": 6.957, "c": 3.217}, "sites": [["Sc", "3f", 0.3655, 0, 0], ["Ru", "3g", 0.7624, 0, 0.5], ["Ga", "2d", "1/3", "2/3", 0.5], ["B", "1a", 0, 0, 0]], "relaxed_in": "r²SCAN", "starting_structure": "a calculated one from the Alexandria database"}, "ground_state": {"method": "r²SCAN", "program": "dft", "energy_above_hull_meV_per_atom": 0, "magnetic_order": "none"}, "notes_on_the_results": {"notes": ["The free electrons' plasma energy is 2.83 eV (2.8 across c and 2.9 along c). The mean ε₁ first rises through zero at 0.71 eV, but with an ε₂ of 20 that is too damped to count as a plasmon. The lowest zero that is sharp, or has little loss, is the plasmon at 14.56 eV.", "Up to 8 eV, the mean ε₂ of the transitions between bands has local peaks of 30 at 1.6 eV and 20 at 3.2 eV. It is already over 1 at 0.3 eV, the lowest energy that is looked at, so no onset is given. A clear window, in which it stays under 1 just above the plasmon, is looked for only where the plasmon lies under 5 eV.", "At 633 nm, by axis, ε is 4.7 + 21i across c and −0.56 + 23i along c. Depending on the polarisation, it reflects 51% across c and 56% along c, a contrast of 5 points.", "The absorption of a small sphere of it in water has no strong, clear peak between 0.5 and 5 eV, but rises to 52 μm² per μm³ by 5 eV. The sphere's plasmon needs ε₁ near −3.5 and a small ε₂.", "From 3.92 eV to 4.12 eV, ε₁ is negative for one polarisation and positive for another, and that is the widest of several such stretches. But to count as hyperbolic it has to be larger in size than ε₂ in both, and no such range is 0.05 eV wide. Within that stretch it comes nearest at 4.02 eV, where ε is −2.4 + 18i across c and 2.3 + 17i along c."]}, "run_times": {"this_property": ["r²SCAN single point with independent-particle optics (9 atoms, 686 k-points, 128 bands, k·p interpolation between the k-points): 1.8 min on 4 vCPUs (AMD EPYC)."]}}